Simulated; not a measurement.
{"formula": "CaAg3Zn2", "space_group": "P6_3/mmc", "property": "optical response and colour of a metal", "method": {"name": "r²SCAN", "program": "dft", "known_error": "In our tests on 21 metals, its reflectance near 633 nm missed the measured one by 4 percentage points in the median, but by 19 to 28 in copper, TiN and AuAl₂, and in an earlier test by 38 in VN."}, "notes": ["The spectrum is that of independent particles, without local fields or spin–orbit coupling. The free electrons' damping isn't calculated, but taken as 0.1 eV. The transitions between bands are smeared by 0.1 eV, and their lifetimes, which would smooth peaks and dips, are left out.", "A reflectance is a flat surface's at normal incidence, and the colour is that of its mirror reflection in daylight. They and ε are means over polarisations. The film is free-standing and has that mean ε, and the sunlight is AM1.5G. The sphere is far smaller than the wavelength, and a value for a range is a mean over photon energy. The dip is the lowest clear local minimum from 390 to 750 nm, and its place is only rough.", "r²SCAN puts the filled d bands of Ag too high, so any transitions from them begin too low, in a true metal by some tenths of an eV.", "The lowest plasmon is taken as the first energy at which ε₁ rises through zero with an ε₂ under 2, or under 5 if that zero is sharp. The strongest peak of energy loss can lie far higher."], "values": {"unscreened_plasma_energy_of_free_electrons_eV": 6.47, "least_unscreened_plasma_energy_over_polarisations_eV": 5.66, "polarisation_of_plasmon_and_onset": "across c", "lowest_plasmon_eV": 3.02, "interband_onset_eV": null, "width_of_clear_window_above_plasmon_eV": 0.0, "reflectance_percent": {"450 nm": 75, "550 nm": 80, "633 nm": 77, "650 nm": 78}, "permittivity_at_633_nm": {"ε1": -14, "ε2": 11}, "dip_in_reflectance": {"wavelength_nm": 410, "reflectance_percent": 38}, "interband_ε2": {"0.5 eV": 68, "0.75 eV": 34, "1 eV": 27, "1.25 eV": 21, "1.5 eV": 13, "2 eV": 10, "3 eV": 3.0, "5 eV": 3.3}, "plasmonic_quality_−ε1/ε2_at_633_nm": 1.3, "colour_CIELAB": {"L*": 91, "a*": -5, "b*": 4, "C*": 7}, "sunlight_absorbed_by_an_opaque_piece_percent": 20, "daylight_through_a_10_nm_film_percent": 36, "width_of_hyperbolic_range_eV": 0.0, "absorption_of_a_small_sphere_in_water_um2_per_um3": {"400 to 700 nm": 32, "700 to 1350 nm": 2.7}, "mean_interband_ε2_from_800_to_2500_nm": 29}, "structure": {"cell": {"a": 4.515, "c": 13}, "sites": [["Ca", "2b", 0, 0, 0.25], ["Ag", "2a", 0, 0, 0], ["Ag", "4f", "1/3", "2/3", 0.1174], ["Zn", "4f", "1/3", "2/3", 0.5887]], "relaxed_in": "r²SCAN", "starting_structure": "a calculated one from the Alexandria database"}, "ground_state": {"method": "r²SCAN", "program": "dft", "energy_above_hull_meV_per_atom": 50, "magnetic_order": "none"}, "notes_on_the_results": {"notes": ["The free electrons' plasma energy is 6.47 eV (6.8 across c and 5.7 along c). The plasmon is given for light polarised across c, where the crystal conducts best. With the transitions between bands, the lowest plasmon lies at 3.02 eV, where that polarisation's ε₁ rises through zero and ε₂, with the free electrons' part, is 2.3. With such a loss a zero counts only if its width is under a fifth of its energy, and this one's width is 0.20 eV, which depends on the assumed damping. By axis, the lowest plasmons are: 3.02 eV across c and none under 8 eV (a zero at 4.95 eV is too damped) along c.", "Up to 8 eV, the mean ε₂ of the transitions between bands has local peaks of 7.6 at 3.4 eV and 3.6 at 4.8 eV. For light polarised across c, the ε₂ of the transitions between bands is already over 1 at 0.3 eV, the lowest energy that is looked at, so no onset is given. It is over 1 at the plasmon, so no clear window, in which it would stay under 1, opens there.", "At 633 nm, by axis, ε is −16 + 7.0i across c and −9.8 + 18i along c. Depending on the polarisation, it reflects 82% across c and 65% along c, a contrast of 18 points by the unrounded values.", "Between 0.5 and 5 eV, a small sphere of it in water absorbs with its most prominent peak at 2.84 eV, where its cross-section for each volume is 122 μm² per μm³ and ε is −3.4 + 1.7i for the polarisation that absorbs most. The sphere's plasmon needs ε₁ near −3.5 and a small ε₂.", "From 4.96 eV to 6.01 eV, ε₁ is negative for one polarisation and positive for another, and that is the widest of several such stretches. But to count as hyperbolic it has to be larger in size than ε₂ in both, and no such range is 0.05 eV wide. Within that stretch it comes nearest at 5.40 eV, where ε is −1.0 + 3.6i across c and 0.78 + 2.9i along c."]}, "run_times": {"this_property": ["r²SCAN single point with independent-particle optics (12 atoms, 400 k-points, 171 bands, k·p interpolation between the k-points): 3.4 min on 4 vCPUs (Intel Xeon)."]}}